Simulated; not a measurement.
{"formula": "ScMnPd14", "space_group": "P4/mmm", "property": "relaxed structure and formation energy", "method": {"name": "r²SCAN", "program": "dft", "known_error": "On magnetic metals in our tests, it missed measured formation enthalpies by 0.08 eV per atom and volumes by 2% on average. Its competing phases and elements may have used any of our builds. Put on one zero, their energies agreed within 0.13 meV per atom in nine of ten, but about one magnetic run in fifty ended in another state."}, "notes": ["A learned potential took the relaxation's first steps, and DFT finished it. No distortion of lower symmetry was looked for, except any that an order of spins or orbitals brings, so the crystal may be unstable against one.", "The hull is built from a list of measured and predicted phases of these elements, in the same method. Most of those were relaxed by a learned potential and then loosely by DFT, which in a few left the potential's cell as it was.", "In our tests the cohesive energies of 22 transition metals missed by 0.4 eV per atom on average, and a compound carries its elements' errors in proportion.", "The states at the Fermi level are averaged over about 0.1 eV.", "A label such as Pd1 counts that element's sites, in the structure's order.", "The formation energy is relative to hcp Sc (ferromagnetic in r²SCAN, unlike the real metal; the moments lower that metal by about 40 meV per Sc atom), antiferromagnetic δ-Mn (lower in r²SCAN than its usual form) and fcc Pd (ferromagnetic in r²SCAN, unlike the real metal; the moments lower that metal by about 10 meV per Pd atom).", "Our list of phases has no other structure of this formula, so none was compared.", "r²SCAN can give a metal moments that are too large, or that the real one lacks, and can choose the wrong order."], "caution": "Some of these results are doubtful; see the notes after them.", "structure": {"cell": {"a": 5.539, "c": 7.877}, "sites": [["Sc", "1a", 0, 0, 0], ["Mn", "1c", 0.5, 0.5, 0], ["Pd", "1b", 0, 0, 0.5], ["Pd", "1d", 0.5, 0.5, 0.5], ["Pd", "2e", 0, 0.5, 0.5], ["Pd", "2f", 0, 0.5, 0], ["Pd", "8r", 0.2508, 0.2508, 0.2481]], "relaxed_in": "r²SCAN", "before_relaxation": {"source": "a calculated one from the Alexandria database", "space_group": "P4/mmm", "cell": {"a": 5.596, "c": 7.919}, "sites": [["Sc", "1a", 0, 0, 0], ["Mn", "1c", 0.5, 0.5, 0], ["Pd", "1b", 0, 0, 0.5], ["Pd", "1d", 0.5, 0.5, 0.5], ["Pd", "2e", 0, 0.5, 0.5], ["Pd", "2f", 0, 0.5, 0], ["Pd", "8r", 0.2513, 0.2513, 0.2475]]}}, "values": {"formation_energy_eV_per_atom": -0.318, "energy_above_hull_meV_per_atom": 15, "cohesive_energy_eV_per_atom": 4.36, "band_gap_eV": 0.0, "states_at_fermi_level_per_eV_per_atom": 1.01, "unenhanced_sommerfeld_coefficient_mJ_per_K2_per_mol_of_atoms": 2.37, "density_g_per_cm3": 10.92, "volume_Å3_per_atom": 15.1, "magnetic_order": "ferromagnetic", "kind_of_order_is_decided_in_this_method": false, "net_moment_μB_per_formula_unit": 6.38, "dimensions_of_bonding": 3, "is_polar": false, "nearest_neighbours_Å": {"Mn–Pd": 2.76, "Pd–Pd": 2.76, "Sc–Pd": 2.77}, "neighbours": {"Sc": "12 Pd at 2.77 Å [cuboctahedron]", "Mn": "12 Pd (8 at 2.76 and 4 at 2.77 Å) [cuboctahedron]", "Pd1, Pd2 and Pd3": "12 Pd at 2.77 to 2.79 Å [cuboctahedron]", "Pd4": "8 Pd at 2.77 Å, 2 Sc at 2.77 Å and 2 Mn at 2.77 Å [cuboctahedron]", "Pd5": "10 Pd at 2.76 to 2.79 Å, 1 Mn at 2.76 Å and 1 Sc at 2.77 Å [cuboctahedron]"}, "shortest_distances_of_other_pairs_Å": {"Sc–Mn": 3.92}, "lowest_mixture_of_other_formulas": [{"formula": "ScPd8", "space_group": "I4/mmm", "share_of_atoms": 0.562, "formation_energy_eV_per_atom": -0.417, "structure_is_from": "Alexandria"}, {"formula": "MnPd7", "space_group": "Fm-3m", "share_of_atoms": 0.25, "formation_energy_eV_per_atom": -0.198, "structure_is_from": "OQMD"}, {"formula": "MnPd5", "space_group": "Cmmm", "share_of_atoms": 0.188, "formation_energy_eV_per_atom": -0.261, "structure_is_by_analogy": true}], "energy_above_that_mixture_meV_per_atom": 15}, "notes_on_the_results": {"notes": ["Another state ties with parallel spins, which are shown by convention.", "The magnetic order is undecided, since the lowest states are too close to rank with confidence."]}, "run_times": {"relaxation_and_ground_state": ["The learned potential PET-OMat, first guess at the structure, which DFT may not use (16 atoms): 10 s on 4 vCPUs (Intel Xeon).", "r²SCAN single point, 4 runs (16 atoms, spin-polarised): from 17 s (36 k-points) to 45 s (192 k-points, light settings) on 4 vCPUs, summing to 2.4 min.", "r²SCAN single point, 9 runs (spin-polarised): from 15 s (32 atoms, 75 k-points, light settings) to 1.8 min (32 atoms, 432 k-points) on 16 vCPUs, summing to 6.5 min.", "r²SCAN relaxation (16 atoms, 150 k-points, spin-polarised, 4 steps): 26 s on 16 vCPUs (Intel Xeon).", "r²SCAN single point with band energies (16 atoms, 864 k-points, bands at 100 k-points, spin-polarised): 65 s on 16 vCPUs (AMD EPYC).", "Together these used 2.3 vCPU-hours."]}}